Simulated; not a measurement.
{"reaction": "AlHEt2 → AlEt2 + H", "what": "Loss of H from diethylhydridoaluminium as a radical, in the gas", "ligands": {"Et": "ethyl"}, "about": "Each species is calculated as one uncharged molecule in vacuum, in its lowest form found, whatever its form in a real solid, liquid or vapour. Molecules are chosen to fill series, and some have never been made.", "series": ["Loss of H from MHEt2 as a radical, in the gas", "Loss of X from AlEt2X as a radical, in the gas", "Loss of H from AlHZ2 as a radical, in the gas", "Loss of H from AlHₙEt₃₋ₙ as a radical, in the gas"], "method": {"program": "Our DFT code, in Gaussian basis sets, with all electrons and scalar relativity (X2C).", "structures": "Shapes, conformers and spins were searched with the learned potential OrbMol-v2. The lowest few of each spin were then relaxed in PBE0-D3(BJ), which also gave the harmonic vibrations. That used x2c-TZVPPall on C and H, and the energies' basis on other atoms.", "energies": "Single points on those structures, each with a search for lower electronic states, in x2c-TZVPPall (quadruple zeta from K on) with added diffuse functions, and with no counterpoise correction. Open shells are unrestricted, and so is a singlet where that lowers it. Each species has the spin that is lowest in ωB97M-V, which is the main method. ωB97M(2) is a double hybrid.", "CCSD(T)": "On restricted Hartree–Fock orbitals, in x2c-TZVPPall, plus MP2's change on going to x2c-QZVPPall with added diffuse functions. Hf to Hg instead have cc-pwCVTZ-PP and cc-pwCVQZ-PP, with core potentials. The valence is correlated, with any shells just under it, and the rest is frozen. It isn't extrapolated to a complete basis.", "ωB97M-V in PySCF": "A repeat in a second code, PySCF, on the same structures, in def2-TZVPPD, which has core potentials beyond Kr and otherwise no relativity.", "thermal_terms": "An ideal gas at 1 bar, of rigid rotors with PBE0-D3(BJ)'s unscaled harmonic vibrations. The entropy of modes under about 100 cm⁻¹ is damped by Grimme's formula. Only one conformer counts, so entropies and free energies of floppy molecules are rough. All the methods share these terms, and the spin–orbit shift.", "charges_and_bond_orders": "Intrinsic charges and spin populations come from our DFT code's own form of intrinsic atomic orbitals, and bond orders are Wiberg–Mayer indices in similar orbitals.", "spin_orbit_coupling": "Only degenerate radicals' first-order lowering is counted, from their PBE0 orbitals, or for a free atom from our DFT code's built-in PBE atom."}, "check_against_measurements": "This reaction counts as unchecked, as the check had too few cases like it. On 36 measured main-group bond enthalpies (nearly all to H, halogens or alkyls, and none of them to Ga or In), ωB97M-V is off by a mean of 10 kJ/mol (3.1%), and passes the marks that were set beforehand.", "check_of_the_search": "Of 139 random reactions that were searched again, with 2.5 times the effort and other random starts, 0 of 263 species and 2 of 32 saddles came out over 4 kJ/mol lower. The largest fall in a barrier was 41 kJ/mol (13%). The reaction enthalpies moved by a mean of 0.1 kJ/mol (0.04%). That leaves out 1 whose repeat hadn't ended.", "products_less_reactants": {"enthalpy_at_298_K_kJ_per_mol": {"ωB97M-V": 361.1, "PBE0-D3(BJ)": 333.0, "r²SCAN-D4": 337.9, "ωB97M(2)": 356.4, "CCSD(T)": 355.1, "ωB97M-V in PySCF": 360.9}, "agreement": "The 6 values agree on its sign. They span 28 kJ/mol, or 8% of ωB97M-V's.", "its_parts_kJ_per_mol": {"ωB97M-V electronic energy": 375.2, "spin–orbit shift": 0.0, "PBE0-D3(BJ) zero-point energy": -19.2, "heating to 298 K": 5.2}, "PBE0-D3(BJ)_entropy_at_298_K_J_per_mol_K": 107, "ωB97M-V_Gibbs_energy_at_1_bar_kJ_per_mol": {"298 K": 329, "500 K": 307, "700 K": 284}, "D3(BJ)_dispersion's_part_of_PBE0's_value_kJ_per_mol": 0.9}, "the_broken_bond_in_PBE0-D3(BJ)": {"ligand": "H", "distances_Å": {"Al–H": 1.596}, "bond_order": 0.91, "relaxed_force_constant_N_per_m": 200, "ligand's_intrinsic_charge_e": -0.24, "ligand's_Bader_charge_e": -0.75, "electronic_energy_to_part_the_unrelaxed_fragments_kJ_per_mol": 348, "their_relaxation_afterwards_kJ_per_mol": {"the rest": -1, "the ligand": 0}}, "ceilings_on_the_rate": {"method": "A rough ceiling, as no path was searched: the equilibrium constant, times the rate at which the two products would rejoin if every collision of hard spheres 5 Å across did so, and at most kT/h. A barrier to rejoining, a change of spin or the need to line up makes the real rate lower, perhaps by powers of ten. It's the forward rate alone, in the high-pressure limit, so a small molecule at a reactor's pressure can be far slower, and a surface far faster. The rates aren't checked against measurements, and an error of 10 kJ/mol changes one 8-fold at 300 °C. The methods share their entropies, whose error can be tenfold too, and isn't in the spread.", "200 °C": {"log10_of_the_rate_per_s": {"ωB97M-V": -23.6, "PBE0-D3(BJ)": -20.5, "r²SCAN-D4": -21.1, "ωB97M(2)": -23.1, "CCSD(T)": -23.0}, "spread_across_methods_in_powers_of_ten": 3.1, "in_ωB97M-V": {"set_by": "the products' parting", "ΔH_kJ_per_mol": 363, "log10_of_the_prefactor_of_exp(−ΔH/RT)_per_s": 16.4}}, "300 °C": {"log10_of_the_rate_per_s": {"ωB97M-V": -16.7, "PBE0-D3(BJ)": -14.1, "r²SCAN-D4": -14.6, "ωB97M(2)": -16.2, "CCSD(T)": -16.1}, "spread_across_methods_in_powers_of_ten": 2.6, "in_ωB97M-V": {"set_by": "the products' parting", "ΔH_kJ_per_mol": 364, "log10_of_the_prefactor_of_exp(−ΔH/RT)_per_s": 16.5}}, "400 °C": {"log10_of_the_rate_per_s": {"ωB97M-V": -11.8, "PBE0-D3(BJ)": -9.6, "r²SCAN-D4": -10.0, "ωB97M(2)": -11.4, "CCSD(T)": -11.3}, "spread_across_methods_in_powers_of_ten": 2.2, "in_ωB97M-V": {"set_by": "the products' parting", "ΔH_kJ_per_mol": 364, "log10_of_the_prefactor_of_exp(−ΔH/RT)_per_s": 16.5}}}, "species": [{"species": "AlHEt2", "name": "diethylhydridoaluminium", "formula": "C4H11Al", "spin": "singlet", "starts_relaxed": {"by the learned potential": 32, "by DFT, until clearly higher": 3}, "in_PBE0-D3(BJ)": {"bonds_to_the_centre": [{"ligand": "H", "count": 1, "distances_Å": {"Al–H": 1.596}, "bond_order": 0.91, "relaxed_force_constant_N_per_m": 200, "ligand's_intrinsic_charge_e": -0.24}, {"ligand": "Et", "count": 2, "distances_Å": {"Al–C": 1.962}, "bond_order": 0.83, "relaxed_force_constant_N_per_m": 220, "ligand's_intrinsic_charge_e": -0.37}], "angles_degrees": {"C–Al–C": [121], "C–Al–H": [119, 120]}, "centre's_charge_e": {"intrinsic": 0.98, "Bader": 2.25}, "dipole_moment_D": 0.69, "highest_filled_level_eV": -7.09, "orbital_gap_eV": 6.18, "zero_point_energy_kJ_per_mol": 354.6, "entropy_at_298_K_J_per_mol_K": 377, "strongest_harmonic_infrared_bands_[cm⁻¹,km/mol]": [[645, 105], [697, 264], [1872, 248], [3033, 103], [3105, 66]], "atoms_Å": "Al 0.000 0.000 0.000; H -1.442 -0.473 0.495; C 1.556 1.978 -1.589; C 0.151 1.606 -1.116; H 1.564 2.887 -2.196; H 2.000 1.184 -2.195; H 2.234 2.145 -0.749; H -0.520 1.482 -1.976; H -0.292 2.438 -0.552; C 1.362 -2.287 1.338; C 1.594 -1.017 0.522; H 0.750 -3.009 0.792; H 2.296 -2.790 1.602; H 0.834 -2.075 2.271; H 2.157 -1.247 -0.392; H 2.253 -0.329 1.070"}}, {"species": "AlEt2", "name": "diethylaluminium", "formula": "C4H10Al", "spin": "doublet", "⟨S²⟩_in_ωB97M-V": 0.751, "starts_relaxed": {"by the learned potential": 32, "by DFT, until clearly higher": 3}, "in_PBE0-D3(BJ)": {"bonds_to_the_centre": [{"ligand": "Et", "count": 2, "distances_Å": {"Al–C": 1.98}, "bond_order": 0.86, "relaxed_force_constant_N_per_m": 195, "ligand's_intrinsic_charge_e": -0.36}], "angles_degrees": {"C–Al–C": [116]}, "centre's_charge_e": {"intrinsic": 0.71, "Bader": 1.47}, "centre's_intrinsic_spin_population": 0.8, "dipole_moment_D": 0.56, "highest_filled_level_eV": -4.94, "orbital_gap_eV": 3.11, "zero_point_energy_kJ_per_mol": 335.4, "entropy_at_298_K_J_per_mol_K": 369, "strongest_harmonic_infrared_bands_[cm⁻¹,km/mol]": [[593, 50], [2998, 43], [3034, 138], [3094, 52], [3108, 61]], "atoms_Å": "Al 0.000 0.000 0.000; C 2.149 -1.447 -1.561; C 1.877 -0.430 -0.459; H 1.711 -1.133 -2.512; H 3.218 -1.599 -1.731; H 1.716 -2.421 -1.323; H 2.348 0.534 -0.698; H 2.347 -0.746 0.483; C -1.675 1.776 1.787; C -0.256 1.355 1.421; H -1.692 2.529 2.580; H -2.202 2.197 0.929; H -2.268 0.927 2.134; H 0.337 2.225 1.107; H 0.269 0.959 2.302"}}, {"species": "H", "name": "hydrogen atom", "formula": "H", "smiles": "[H]", "spin": "doublet", "⟨S²⟩_in_ωB97M-V": 0.75}], "run_times": ["search over shapes, conformers and spins, with the learned potential OrbMol-v2, 2 runs (15 to 16 atoms): 37 to 90 s each on 4 vCPUs (AMD EPYC, Intel Xeon).", "PBE0-D3(BJ) relaxations and vibrations, in our DFT code, 3 runs (1 to 16 atoms): 4 to 117 s each on 4 vCPUs (AMD EPYC, Intel Xeon).", "single points in four functionals, with PBE0's charges and bond orders, in our DFT code, 3 runs (1 to 16 atoms): 7 to 72 s each on 4 vCPUs (AMD EPYC, Intel Xeon).", "CCSD(T) in a triple-zeta basis, and MP2 in a quadruple-zeta one, in our DFT code, 2 runs (15 to 16 atoms): 39 to 125 s each on 16 vCPUs (AMD EPYC).", "CCSD(T) in a triple-zeta basis, and MP2 in a quadruple-zeta one, in our DFT code (1 atoms): 2 s on 4 vCPUs (AMD EPYC).", "PBE0-D3(BJ) single points of the two unrelaxed fragments, in our DFT code (15 atoms): 9 s on 4 vCPUs (AMD EPYC)."]}